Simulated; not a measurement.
{"material": "amorphous SiO₂/largely crystalline HfO₂ with an oxide layer of 75% Te and 25% Sr", "family": "dipole layers between amorphous silica and largely crystalline hafnia", "design": {"dopant": "Sr", "codopant": "Te", "share": 75}, "added_cations_1e14_per_cm2": {"Sr": 1.81, "Te": 5.44}, "method": "Learned potentials made this structure. NEP89 quenched the two films, and PET-MAD relaxed them, and then, with every mass set to 25 u, melted the middle of the stack at 5000 K, held it at 3200 K for 4.5 ps, cooled it to 1400 K in 9 ps and then to 100 K, and relaxed it. r²SCAN at 500 eV (PAW, Γ point, dipole correction) then relaxed it for up to 12 steps, towards 0.12 eV/Å. Atoms tagged 0 stayed where the potentials put them, and those tagged 2 moved as one body. The undoped stacks' and crystalline oxides' values were calculated beforehand in the DFT code, with the same PAW files. A threshold shift is the vacuum step of a blank, which is the same stack with a layer of HfO₂, less this stack's.", "check_against_measurements": "This method missed its check: for six elements, differences between mean shifts were 0.32 V off, where 0.25 was allowed and predicting no change gives 0.44. That supports a large change's direction, and not its size. The other quantities are unchecked. Measured with Sr alone, in other stacks: the most negative of five caps of unknown dose (Kirsch et al., Applied Physics Letters, 2008), whose shifts were 0.25 to 0.6 V in size (Sivasubramani et al., VLSI Symposium 2007). No measured shift was compared for Te.", "limits": "There is no silicon channel, gate metal or fixed charge, and the layer was put at the interface by hand. The potentials have no explicit long-range electrostatics. PET-MAD's energies favour large dipoles more than r²SCAN's do, so it probably exaggerates differences between layers. The slab's free faces can set its gap. The melt's height is fixed by an assumed volume for each oxide, which the added thickness mostly repeats.", "note": "This is one small glass. Its step scatters from glass to glass by 0.6 to 1.2 V, depending on the layer, so only the mean of many is a prediction. A state's shares are as the DFT code divides it among the atoms, and another division would give other shares.", "zero_of_the_shifts": "The blank only adds HfO₂ to HfO₂, which should shift nothing, yet its vacuum step lies 0.26 ± 0.05 V from that of the stack with no layer, for an unknown cause. So the zero of these shifts is unsure by about that much, and those from the blank were mostly more negative than the measured ones.", "threshold_shift_of_all_cells_V": {"mean": -0.873, "standard_error": 0.079, "cells": 127, "mean_from_the_stack_with_no_layer": -0.61}, "r2SCAN": {"vacuum_step_hafnia_less_silica_eV": -1.325, "slab_gap_eV": 2.891, "highest_filled_state_shares": {"O": 0.8, "Si": 0.01, "Hf": 0.02, "Te": 0.16, "Sr": 0.01}, "lowest_empty_state_shares": {"O": 0.46, "Si": 0.02, "Hf": 0.01, "Te": 0.51, "Sr": 0.0}, "threshold_shift_V": 0.349, "largest_force_left_eV_per_angstrom": 0.795, "dopants": {"Sr": {"effective_coordination_number": 5.74, "oxygen_bond_angstrom": 2.536, "share_of_its_oxygens_on_Si": 0.27, "share_of_its_oxygens_on_Hf": 0.45}, "Te": {"effective_coordination_number": 3.18, "oxygen_bond_angstrom": 1.916, "share_of_its_oxygens_on_Si": 0.26, "share_of_its_oxygens_on_Hf": 0.47}}, "Si_O_Si_bridges": 46, "oxygens_on_one_Si": 5, "O_O_bonds": 0}, "structure_from_the_learned_potentials": {"cell_angstrom": [10.5, 10.5, 30.0], "elements": "O O O O O O Si O Si Si Si O O O O O Si Si Si O O O O O O Si Si Si O O O Si O O O O Si O O O O Si O O O O Si Si O O Si Si O O Si O O O O O Si Si Si Si O O O Si O O O Si O O Hf O O Hf O Hf O O O Hf O Hf O O O O Hf O Hf Hf Hf Hf O O O O O O Hf O O O Hf O Hf O O O O Hf O O Hf Hf O O O Hf O O Hf O Hf O O O Hf Hf O O O Hf Hf O O O O Hf O O Te O Te Sr Te Te O O O Te O O O O O O Te O O Sr O O", "tags": "1011100110110100010100100110001000010111100100001000111100111110010101012111221222212211122121112112112221111211222212122112211221112212211122211111111111111111111111", "positions_angstrom": [[7.73, 2.621, 9.858], [5.072, 6.774, 6.541], [5.882, 5.683, 9.749], [8.0, 4.326, 11.791], [0.825, 8.251, 12.091], [7.881, 7.636, 6.204], [1.552, 8.604, 6.547], [5.885, 8.235, 10.674], [4.261, 5.514, 9.817], [4.148, 9.952, 6.379], [6.625, 8.41, 13.475], [3.795, 6.789, 10.722], [2.979, 3.093, 6.449], [4.322, 0.28, 13.286], [3.766, 5.393, 8.271], [9.77, 1.144, 8.636], [4.413, 2.364, 6.68], [8.15, 0.107, 11.737], [8.202, 1.289, 9.04], [3.783, 4.181, 10.56], [1.189, 4.68, 8.03], [5.832, 3.13, 6.372], [1.693, 0.295, 12.279], [2.469, 7.542, 7.411], [9.342, 5.638, 5.483], [0.826, 6.732, 11.622], [3.351, 0.489, 12.004], [9.357, 4.074, 5.93], [6.7, 7.83, 8.396], [0.802, 9.751, 7.41], [1.025, 6.577, 10.016], [0.252, 5.694, 8.891], [4.373, 0.968, 5.832], [9.897, 6.681, 7.891], [2.63, 5.498, 5.948], [8.079, 6.741, 10.457], [3.447, 0.871, 8.833], [7.905, 1.637, 12.254], [0.662, 9.838, 9.979], [5.768, 3.02, 11.75], [9.933, 6.0, 12.085], [7.42, 2.819, 6.652], [1.883, 1.278, 8.65], [5.159, 7.856, 13.015], [0.444, 3.66, 5.842], [4.423, 2.023, 8.268], [1.805, 4.212, 6.574], [0.62, 0.262, 8.65], [9.663, 10.221, 12.076], [3.784, 10.035, 7.972], [9.432, 7.019, 6.351], [6.34, 7.835, 6.818], [7.22, 9.584, 12.568], [9.706, 4.798, 9.766], [6.652, 7.116, 9.815], [9.996, 8.034, 17.318], [8.34, 2.939, 5.244], [7.462, 1.465, 7.585], [3.418, 9.201, 11.6], [3.786, 0.763, 10.396], [4.213, 3.41, 11.921], [8.868, 5.432, 10.992], [4.487, 8.067, 11.485], [3.541, 6.37, 6.996], [8.438, 3.956, 7.328], [7.868, 0.08, 10.104], [2.795, 9.296, 5.674], [7.318, 2.886, 11.404], [5.598, 9.187, 6.254], [0.892, 10.109, 18.715], [0.24, 7.899, 5.807], [0.65, 9.799, 11.598], [7.676, 3.093, 22.738], [3.551, 3.016, 19.18], [2.301, 6.559, 20.592], [6.434, 7.021, 18.688], [7.675, 10.094, 22.739], [3.837, 1.34, 23.235], [8.761, 3.038, 19.093], [1.172, 6.589, 24.33], [7.719, 1.342, 24.695], [10.204, 6.591, 22.936], [10.203, 3.09, 22.938], [7.392, 3.122, 20.625], [2.466, 4.839, 24.706], [1.172, 3.089, 24.331], [4.975, 8.362, 17.136], [0.778, 3.086, 19.162], [8.814, 1.378, 21.066], [7.719, 4.841, 24.693], [6.426, 3.088, 24.325], [3.568, 8.341, 21.07], [9.089, 4.84, 23.223], [2.181, 3.081, 20.653], [4.746, 4.676, 19.186], [7.427, 10.12, 20.631], [0.026, 1.339, 24.751], [1.057, 4.914, 20.852], [1.081, 8.347, 20.682], [5.279, 1.338, 24.756], [4.589, 4.497, 17.146], [3.079, 6.815, 14.775], [1.172, 10.088, 24.331], [0.025, 4.84, 24.752], [2.425, 6.592, 22.749], [6.28, 4.976, 20.552], [10.081, 4.77, 19.434], [8.784, 4.76, 21.08], [4.854, 1.307, 19.342], [10.202, 10.089, 22.94], [3.617, 10.074, 19.129], [8.888, 10.107, 19.171], [4.95, 10.089, 22.943], [6.426, 6.588, 24.324], [2.466, 1.342, 24.708], [5.279, 8.338, 24.756], [4.856, 8.402, 19.339], [9.089, 1.34, 23.223], [1.058, 1.22, 20.818], [2.424, 3.094, 22.748], [7.676, 6.593, 22.738], [7.443, 6.653, 20.608], [3.564, 4.799, 21.029], [2.467, 8.341, 24.705], [3.838, 8.339, 23.233], [8.799, 8.399, 21.091], [10.03, 8.355, 19.411], [5.279, 4.839, 24.756], [7.718, 8.34, 24.693], [4.211, 4.567, 13.176], [2.276, 10.072, 20.623], [10.106, 1.4, 19.43], [0.025, 8.338, 24.753], [4.95, 3.089, 22.943], [8.981, 6.593, 19.338], [6.426, 10.088, 24.325], [9.09, 8.339, 23.223], [7.67, 7.119, 13.414], [6.496, 3.182, 15.513], [6.278, 1.346, 20.862], [4.95, 6.588, 22.941], [3.837, 4.839, 23.235], [2.424, 10.095, 22.749], [3.572, 1.305, 21.074], [6.817, 8.044, 16.944], [5.046, 1.502, 17.179], [2.615, 5.23, 14.021], [7.577, 1.896, 17.179], [8.213, 5.764, 14.604], [4.711, 2.974, 15.997], [1.969, 5.852, 12.364], [7.084, 6.28, 16.076], [6.16, 10.146, 18.984], [0.478, 6.485, 16.824], [3.214, 2.254, 12.296], [10.057, 1.351, 17.234], [9.93, 5.009, 17.303], [6.108, 3.019, 19.008], [0.979, 6.489, 18.851], [6.263, 8.355, 20.841], [0.715, 10.418, 16.736], [6.48, 8.867, 15.028], [9.838, 6.59, 15.052], [3.868, 9.277, 14.958], [2.364, 0.576, 16.345], [3.794, 6.574, 19.181]]}, "structure_after_r2SCAN": {"cell_angstrom": [10.5, 10.5, 30.0], "elements": "O O O O O O Si O Si Si Si O O O O O Si Si Si O O O O O O Si Si Si O O O Si O O O O Si O O O O Si O O O O Si Si O O Si Si O O Si O O O O O Si Si Si Si O O O Si O O O Si O O Hf O O Hf O Hf O O O Hf O Hf O O O O Hf O Hf Hf Hf Hf O O O O O O Hf O O O Hf O Hf O O O O Hf O O Hf Hf O O O Hf O O Hf O Hf O O O Hf Hf O O O Hf Hf O O O O Hf O O Te O Te Sr Te Te O O O Te O O O O O O Te O O Sr O O", "tags": "1011100110110100010100100110001000010111100100001000111100111110010101012111221222212211122121112112112221111211222212122112211221112212211122211111111111111111111111", "positions_angstrom": [[7.767, 2.625, 9.849], [5.072, 6.774, 6.541], [5.844, 5.696, 9.792], [8.077, 4.291, 11.775], [0.916, 8.26, 12.083], [7.881, 7.636, 6.204], [1.552, 8.604, 6.547], [5.847, 8.238, 10.676], [4.224, 5.528, 9.814], [4.148, 9.952, 6.379], [6.482, 8.258, 13.451], [3.716, 6.835, 10.648], [2.979, 3.093, 6.449], [4.019, 0.246, 13.487], [3.766, 5.393, 8.271], [9.77, 1.144, 8.636], [4.413, 2.364, 6.68], [8.084, 0.014, 11.742], [8.202, 1.289, 9.04], [3.768, 4.18, 10.545], [1.189, 4.68, 8.03], [5.832, 3.13, 6.372], [1.615, 0.369, 12.17], [2.469, 7.542, 7.411], [9.342, 5.638, 5.483], [0.865, 6.734, 11.587], [3.281, 0.496, 12.011], [9.357, 4.074, 5.93], [6.7, 7.83, 8.396], [0.802, 9.751, 7.41], [1.038, 6.606, 9.973], [0.252, 5.694, 8.891], [4.373, 0.968, 5.832], [9.897, 6.681, 7.891], [2.63, 5.498, 5.948], [8.058, 6.73, 10.429], [3.447, 0.871, 8.833], [7.844, 1.566, 12.247], [0.61, 9.807, 9.954], [5.809, 3.072, 11.702], [9.94, 6.099, 12.028], [7.42, 2.819, 6.652], [1.883, 1.278, 8.65], [4.964, 7.832, 12.979], [0.444, 3.66, 5.842], [4.423, 2.023, 8.268], [1.805, 4.212, 6.574], [0.62, 0.262, 8.65], [9.608, 10.132, 12.079], [3.784, 10.035, 7.972], [9.432, 7.019, 6.351], [6.34, 7.835, 6.818], [7.17, 9.481, 12.611], [9.716, 4.797, 9.766], [6.627, 7.119, 9.818], [9.282, 6.713, 16.754], [8.34, 2.939, 5.244], [7.462, 1.465, 7.585], [3.416, 9.281, 11.551], [3.779, 0.83, 10.411], [4.25, 3.438, 11.898], [8.9, 5.468, 10.982], [4.417, 8.086, 11.434], [3.541, 6.37, 6.996], [8.438, 3.956, 7.328], [7.836, 0.069, 10.101], [2.795, 9.296, 5.674], [7.35, 2.854, 11.383], [5.598, 9.187, 6.254], [0.078, 8.846, 18.102], [0.24, 7.899, 5.807], [0.611, 9.783, 11.568], [6.827, 1.823, 22.168], [2.718, 1.728, 18.576], [1.497, 5.258, 20.005], [5.713, 5.93, 18.192], [6.827, 8.824, 22.169], [2.989, 0.069, 22.665], [7.924, 1.758, 18.526], [0.323, 5.318, 23.76], [6.871, 0.071, 24.125], [9.355, 5.32, 22.366], [9.354, 1.82, 22.368], [6.542, 1.871, 20.028], [1.618, 3.569, 24.136], [0.324, 1.818, 23.761], [4.38, 7.387, 16.65], [-0.046, 1.806, 18.612], [7.97, 0.111, 20.5], [6.87, 3.571, 24.124], [5.578, 1.818, 23.755], [2.729, 7.082, 20.508], [8.241, 3.569, 22.653], [1.365, 1.802, 20.078], [3.914, 3.381, 18.508], [6.615, 8.877, 20.09], [-0.823, 0.069, 24.181], [0.226, 3.634, 20.324], [0.276, 7.064, 20.076], [4.431, 0.068, 24.186], [3.769, 3.304, 16.537], [2.58, 6.519, 14.825], [0.324, 8.818, 23.761], [-0.823, 3.57, 24.182], [1.577, 5.322, 22.179], [5.472, 3.732, 19.876], [9.261, 3.482, 18.899], [7.936, 3.488, 20.523], [4.04, 0.071, 18.713], [9.353, 8.818, 22.37], [2.819, 8.819, 18.548], [8.092, 8.816, 18.64], [4.102, 8.819, 22.373], [5.578, 5.318, 23.754], [1.618, 0.072, 24.138], [4.43, 7.068, 24.186], [4.038, 7.139, 18.827], [8.241, 0.069, 22.653], [0.215, -0.073, 20.235], [1.576, 1.823, 22.178], [6.828, 5.323, 22.168], [6.631, 5.403, 20.052], [2.731, 3.519, 20.437], [1.618, 7.071, 24.135], [2.99, 7.068, 22.664], [7.977, 7.136, 20.528], [9.23, 7.089, 18.838], [4.431, 3.568, 24.186], [6.87, 7.07, 24.123], [4.219, 4.592, 13.129], [1.458, 8.816, 20.04], [9.257, 0.138, 18.851], [-0.824, 7.068, 24.183], [4.102, 1.819, 22.373], [8.205, 5.329, 18.808], [5.578, 8.818, 23.755], [8.241, 7.069, 22.653], [7.32, 6.85, 13.228], [5.633, 2.168, 14.888], [5.423, 0.106, 20.274], [4.102, 5.318, 22.372], [2.989, 3.568, 22.665], [1.576, 8.825, 22.179], [2.742, 0.04, 20.485], [6.225, 7.208, 16.729], [4.202, 0.286, 16.439], [2.485, 4.956, 13.918], [6.77, 0.756, 16.374], [7.166, 5.085, 14.046], [3.853, 1.778, 15.203], [1.954, 5.769, 12.291], [6.208, 5.655, 15.563], [5.402, 8.908, 18.423], [-0.364, 5.099, 16.268], [3.278, 2.27, 12.333], [9.175, 0.07, 16.672], [9.069, 3.681, 16.807], [5.284, 1.738, 18.374], [0.219, 5.108, 18.26], [5.415, 7.131, 20.351], [-0.156, 9.177, 16.15], [6.363, 8.651, 15.016], [8.975, 5.144, 14.563], [3.462, 8.84, 14.9], [1.416, -0.501, 15.802], [3.029, 5.331, 18.616]]}, "run_times": ["melt and quench of 2 cells with the learned potential PET-MAD, 64 runs (166 atoms): 2,461 to 4,590 s each on 4 vCPUs (AMD EPYC, Intel Xeon).", "r²SCAN relaxation, 128 runs (166 atoms): 135 to 1,340 s each on 16 vCPUs (AMD EPYC, Intel Xeon).", "HSE06 single point, 3 runs (166 atoms): 553 to 999 s each on 16 vCPUs (AMD EPYC, Intel Xeon)."]}